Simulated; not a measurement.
{"formula": "Ga2TeSe2", "space_group": "I4_1md", "property": "point defect", "of": {"defect": "F on Se's site"}, "method": {"name": "r²SCAN+rVV10 supercell at one k-point, searched from several starting structures in PBEsol, corrected for its size, and set against HSE06's band edges", "program": "VASP 6.6.1, with our DFT code for the band edges and the permittivity, and pydefect 0.10.1 for the correction", "known_error": "Twenty donors' levels were 0.15 eV from measured ones on average, but the seven deeper than 0.1 eV were 0.4 off and the worst 1.4; formation energies were 0.5 eV off for Schottky and Frenkel pairs, nearly all in halides, and a like calculation of neutral oxygen vacancies was 0.8 eV off."}, "notes": ["Charges from +1 to −1 were calculated, in a supercell of 50 atoms whose images lie 10.7 Å apart. There, at one mean-value k-point, away from Γ, VASP relaxed twelve defect structures with PBEsol, and then, with r²SCAN+rVV10, the best at each charge that the defect held. A relaxation stops, often at its first step in the second functional, once it is predicted to gain under 4 meV more in the first or 8 meV in the second, and that gain is counted. One that runs out of steps may have up to 50 meV left. The size correction (after Kumagai and Oba) uses a static permittivity of 7.8 to 9.5 by axis.", "F₂ is taken as no richer than at 1000 K and 1 bar, and all else is at 0 K.", "The remaining notes are on the crystal's structure and ground state.", "The gap in r²SCAN+rVV10 is typically 20 to 30% too narrow, by our tests.", "With spin–orbit coupling a gap in r²SCAN+rVV10 is usually too narrow, so it needn't be nearer the real one than the gap without."], "caution": "Some of these results are doubtful; see the notes after them.", "structure": {"cell": {"a": 7.279, "c": 10.672}, "sites": [["Ga", "8b", 0, 0.2252, 0], ["Te", "4a", 0, 0, 0.5994], ["Se", "8b", 0, 0.2497, 0.2256]], "relaxed_in": "r²SCAN+rVV10", "starting_structure": "a calculated one from the Materials Project"}, "values": {"host_band_gap_eV": 2.52, "stable_charges": [1, -1], "transition_levels": [{"charges": "+1/-1", "above_valence_band_eV": 1.23, "below_conduction_band_eV": 1.3}], "formation_energy_with_fermi_level_at_valence_band_top_eV": {"+1": 0.3, "0": 1.84, "-1": 2.75}, "formation_energy_with_fermi_level_in_mid_gap_eV": 1.49, "growth_for_these_energies": {"favours_the_defect": "most", "chemical_potentials_from_elements_at_0_K_eV": {"F": -3.75, "Se": -0.81}, "in_equilibrium_with": ["solid GaF₃ from the Materials Project", "solid GaSe from the Materials Project", "solid GaTe from the Materials Project"]}, "capture_of_a_carrier": {"charge_before": 0, "captures": "hole", "zero_phonon_line_eV": 1.54, "relaxation_energy_eV": 0.43, "mean_phonon_energy_meV": 16, "huang_rhys_factor": 27.3, "classical_barrier_to_nonradiative_capture_eV": 0.71, "emission_peak_if_radiative_eV": 1.11, "emission_width_at_300_K_eV": 0.36}}, "ground_state": {"method": "r²SCAN+rVV10", "program": "our DFT code", "energy_above_hull_meV_per_atom": 0, "magnetic_order": "none"}, "notes_on_the_results": {"notes": ["Aligned by the mean electrostatic potential, HSE06's valence-band top lies 0.24 eV below r²SCAN+rVV10's, and its conduction-band bottom 0.27 eV above r²SCAN+rVV10's, whose gap is 2.01 eV with the supercell's settings. These values leave out spin–orbit coupling, which narrows the ground state's gap by 0.17 eV. Unless it is said below, a deep level stays put while those edges move, so its depth changes by that edge's shift.", "The level (+1/−1) takes more than one electron at once (negative U), and there the charge 0 lies 0.32 eV higher.", "At a charge of +1, it has 2 Ga at 1.96 Å, where Se had 3 Ga at 2.41 to 2.46 Å (of which 1 Ga is now 3.60 Å away), and lies 0.9 Å off the site, and one Ga atom has moved 1.0 Å away from the defect's site. At a charge of −1, it has 2 Ga at 1.89 to 2.19 Å, where Se had 3 Ga at 2.41 to 2.46 Å (of which 1 Ga is now 3.03 Å away), and lies 1.2 Å off the site.", "At a charge of 0 the defect can capture a hole from the valence-band top, which frees 1.54 eV. The atoms then move, by 7.1 amu^½ Å in mass-weighted distance, and give 0.43 eV to phonons, so the emission peaks at 1.11 eV. Of that relaxation, 0.03 eV is the correction for the cell's size, mostly for the ions' polarisation beyond it. The motion and its forces are only those within the cell. By the forces that set off that motion, the phonons' mean energy is 16 meV, and so the Huang–Rhys factor is 27. That makes the band 0.20 eV wide at half its height in the cold, and 0.36 eV at 300 K. The two states' parabolas cross 0.71 eV up, which is the classical barrier to capture without light. Any error in HSE06's gap passes into these energies. This capture is at the level (+1/0), 1.54 eV above the valence-band top and 0.98 eV below the conduction-band bottom. That isn't among the levels above, since the state at a charge of 0 misses being stable by 0.32 eV where it comes nearest. In that state, with one unpaired electron and 61% of the atoms' spin on two Ga and one Te, it has 2 Ga at 1.94 to 1.98 Å, where Se had 3 Ga at 2.41 to 2.46 Å (of which 1 Ga is now 3.79 Å away), and lies 0.9 Å off the site, and one Ga atom has moved 1.2 Å away from the defect's site. Stiff modes rule the phonons' mean energy, so the Huang–Rhys factor is a lower bound. In our tests in GaN, this method's emission peaks were 0.15 to 0.9 eV too low.", "These further numbers aren't settled. At a charge of 0 the search for a trapped hole found one that is bound by 0.90 eV, but only 24% of it lies on its leading atom. The distortion that traps the hole costs 0.77 eV, so that its light would peak at 0.86 eV.", "Only the nearest neighbours are listed, so longer bonds may be left out. HSE06 often makes so wide a gap too narrow, by a few tenths of an eV or, in the widest, by over 2 eV, so levels may lie further from one edge or both than is given, and one just inside the true gap may be missed. The edges' error also passes into the formation energies of charged states, and of those with a shallow or localised carrier."]}, "run_times": {"this_property": ["Our DFT code, r²SCAN single point, 2 runs (10 atoms): 11 s (75 k-points) and 16 s (5×5×5 k-mesh) on 4 vCPUs (Intel Xeon 6975P-C).", "Our DFT code, r²SCAN single point with band energies, 3 runs (10 atoms, 75 k-points): from 13 s (bands at 4 k-points) to 23 s (bands at 43 k-points) on 4 vCPUs, summing to 56 s.", "Our DFT code, HSE06 single point with band energies (10 atoms, 75 k-points, bands at 1 k-point): 83 s on 16 vCPUs (AMD EPYC).", "Our DFT code, r²SCAN DFPT Γ-point phonons, permittivity and Born charges with their ground state (10 atoms, 75 k-points, further k-points of its own for the field's response): 49 s on 16 vCPUs (AMD EPYC).", "pydefect, finite-size charge corrections, 15 runs: 2 to 3 s each on 4 vCPUs, summing to 41 s.", "Its runs, timed or not, include those on the perfect crystal, and any on an element, but not those behind its hull of competing phases."]}}